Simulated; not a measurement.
{"title": "HF breaking the Si–O back bond of (*NH)₂(*O)Si(OH), with NH₃ as the proton's relay, on amorphous Si₂N₂O with 1.7 NH₂, 3.4 OH and 3.4 NH per nm², at site 1", "sort": "cleavage of a back bond", "process": "chemical etching, by neutral molecules or atoms in a vacuum, with no ions, light or solvent", "equation": "(*NH)₂(*O)Si(OH) + HF(g) + NH₃(g) → (*NH)₂SiF(OH) + *OH + NH₃(g)", "notation": "A star marks an atom that is bound to the rest of the solid, a dot a dangling bond, and (g) one molecule or atom in the gas.", "surface": "amorphous Si₂N₂O with 1.7 NH₂, 3.4 OH and 3.4 NH per nm². The values are those of this slab's site 1 alone, and a glass's other sites can differ widely, even with the same formula.", "molecules": ["HF, hydrogen fluoride", "NH₃, ammonia"], "series": [{"series": "A molecule breaks one of a surface atom's bonds (the etchant: HF; the surface: amorphous Si₂N₂O with 1.7 NH₂, 3.4 OH and 3.4 NH per nm²; the site: 1; the bond: to *O (a back bond); the atom's end groups: (OH); the atom's bonds to the solid: 3)", "what_changes": "the proton's relay", "here": "NH₃"}, {"series": "A molecule breaks one of a surface atom's bonds (the etchant: HF; the proton's relay: NH₃; the surface: amorphous Si₂N₂O with 1.7 NH₂, 3.4 OH and 3.4 NH per nm²; the site: 1; the atom's end groups: (OH); the atom's bonds to the solid: 3; the kind of bond: one to the solid)", "what_changes": "the bond", "here": "to *O (a back bond)"}, {"series": "A molecule breaks one of a surface atom's bonds (the etchant: HF; the proton's relay: NH₃; the surface: amorphous Si₂N₂O with 1.7 NH₂, 3.4 OH and 3.4 NH per nm²; the site: 1; the bond: to *O (a back bond); the atom's bonds to the solid: 3)", "what_changes": "the atom's end groups", "here": "(OH)"}, {"series": "A molecule breaks one of a surface atom's bonds (the etchant: HF; the proton's relay: NH₃; the atom's end groups: (OH); the atom's bonds to the solid: 3; the kind of bond: one to the solid)", "what_changes": "the surface and its site, and where an atom has unlike bonds the one that breaks", "here": "amorphous Si₂N₂O with 1.7 NH₂, 3.4 OH and 3.4 NH per nm²; site 1; (*NH)₂(*O)Si(OH); bond to *O (a back bond)"}], "method": {"slab": "The slab was cut from a glass that learned NEP potentials quenched from the melt, and that r²SCAN+rVV10 relaxed to zero stress. Its lower part is held, and the cut bonds there are capped with H. The learned PET-MAD-S 1.6 annealed both the glass and the slab's top, and r²SCAN+rVV10 then chose among several forms. For this record DFT relaxed all but the 43 held atoms of the slab's 115 (Si₃₅N₃₈H₂₄O₁₈), in a periodic cell of 10.92 by 10.79 Å at 90° (1.18 nm²) that is 27.5 Å high. The cell's sides and the held atoms' places were set beforehand, with our DFT code, another plane-wave PAW code.", "dft": "Plane-wave PAW DFT in VASP 6.6.1, with a cutoff of 500 eV, the Γ point alone, Gaussian smearing of 0.01 eV and a dipole correction. Each gas is one molecule in a box, at the same cutoff. The PAW datasets are VASP's F_GW_new, H_GW, N_GW_new, O_GW_new and Si, whose projectors are applied in real space on slabs. Structures were converged on r²SCAN+rVV10's own forces, to 0.03 eV/Å unless a doubt says otherwise, by our optimiser, in which a learned potential only chooses the next point. Each energy is then a single point from a fresh start, with its total moment held at a whole number. Where a closed shell on a slab had orbitals that polarise easily, or a narrow gap, a start with opposed moments was tried too, and a triplet if that won, if the gap was narrow or, in r²SCAN+rVV10, if one atom had filled and empty levels close together. A molecule with a small gap was tried at other total moments. Other methods began from r²SCAN+rVV10's moments, and on a slab kept an open shell's total. The lowest state is given, and that search can miss a lower one. The values in HSE06-D3(BJ), rev-vdW-DF2 and RPBE are such single points on r²SCAN+rVV10's structures, and not those methods' own minima or saddles. RPBE has no dispersion term, so can put a state that dispersion binds, as it does a large adsorbed molecule, far too high. Short launches in RPBE start each run, seed its spins, and print the charges of r²SCAN+rVV10's orbitals, which they then hold still. Their energies and forces, of which VASP can warn, aren't used. HSE06's exact exchange is on VASP's coarser grid (PRECFOCK = Fast), which by an estimate puts about 1% of such cases off by 0.02 to 0.05 eV, or over 10% of a small value.", "search": "Paths were searched with the potential PET-MAD (PET-MAD-S 1.6, learned from r²SCAN without spin), with D3(BJ) added. From 1 choice of reacting atoms it relaxed 153 poses with the bonds half made, tried to climb from 5 of them to saddles, and drove the bonds from 16 other starts, and found 4 paths, repeats included. 5 of the lowest paths were then tried in DFT. The record gives one that runs downhill from the gas if there is one, and otherwise the lowest, preferring those without side reactions. Each saddle has a negative curvature in DFT, and was followed down on both sides. A lower path, or another reaction altogether, may exist. Any barrier between the gas and the path's start wasn't searched for in DFT. Beside those counts, a second search from 23 new starts, with another learned potential, offered DFT two further paths. The path that is given came from it. The lowest product was also sought by a second search, from new starts. Adsorbed forms were then sought again, by 350 relaxations on PET-MAD, this time also keeping those in which a proton passes to a base. Some began on the nearby NH₂ groups, which was only tried for hydrogen halides. DFT relaxed 2 of the new forms. DFT also relaxed an adsorbed form that an earlier search had met on this surface, for this step or another. That gave the adsorbed complex, in which one gas lies 6.4 Å from the nearest of the surface's reacting atoms.", "zero_point_terms": "They are harmonic, from the vibrations of 15 atoms at and around the reacting bonds, with all the others held. DFT's are from central differences of 0.03 Å, which soften the turning of an X–H, so that a free H₂'s or HF's reads up to about 200i cm⁻¹. "}, "known_errors": ["Where 17 saddles from the same search were set against experiments, mostly for small molecules on silicon and metals, r²SCAN+rVV10's energy from the gas was off by 0.38 eV on average (70% of their mean size), and too low in 16. Against seven measured activation energies of eliminations from silanes, halodisilanes and germanes in the gas, r²SCAN+rVV10 with zero-point terms was off by 0.18 eV on average (8%), and missed our mark on the changes between like reactions (0.28 eV off, or about 100% of their mean size). On those molecules ωB97M-V (7%) and CCSD(T) (5%) met our marks. The highest step of one atom's removal didn't predict the measured activation energies of eight whole etches of Si and SiO₂, and missed our mark. Three of those, all by halogens or their atoms, had a stage for which no path to a stable product was found, and the other five were off by 0.8 eV on average (about 80%). These checks, and any counts of repeated searches, are from calculations in our DFT code, another code. The quickest 26 of 28 steps that were searched afresh in both codes had the same sort of outcome, though in one a search found only a part of the path. Their r²SCAN+rVV10 barriers and other energies differed by a mean 0.018 eV (under 2%), and by at most 0.05 eV but for two reaction energies (0.13 and 0.28 eV), whose searches probably found different products. The other 2 weren't compared.", "In a random 44 steps with a whole barrier, a harder search from another seed moved that by a mean 0.04 eV (3%), and lowered no highest saddle by over 0.05 eV, but in two it found only a barrier 0.3 or 0.5 eV (5 or 48%) higher. Of eight with a partial or stray path, it lowered one by 1.05 eV (75% of those barriers' mean). Of 11 with no barrier, it gave a saddle in one. ", "Energies are electronic ones, extrapolated to no smearing, with no zero-point, thermal or entropy terms and no spin–orbit coupling. They hold for this slab and coverage, and the slab's size wasn't varied for this case.", "A lower adsorbed form may still lie nearby. "], "doubts": ["This is one patch of 1.2 nm² of one glass, whose sites differ from each other and from other patches'. Its top has tetrahedra that share an edge, which may be unusually reactive.", "Some of these results are doubtful; see the notes after them."], "reacting_bonds": {"mechanism_searched": "The reacting Si atom gains F, and the O atom from which it parts gains H. The proton goes by way of NH₃, which takes it and gives up one of its own.", "site_and_mechanism": "by a relay", "bonds_to_form": ["Si82–F116", "N118–H117", "O69–H119"], "bonds_to_break": ["F116–H117", "N118–H119", "Si82–O69"]}, "outcome": "Two saddles were found on the path.", "values": [{"quantity": "barrier", "definition": "The energy of saddle 2 less that of the adsorbed complex. It's the path's largest rise from a minimum to a later saddle. The path itself starts 0.59 eV above the latter, and no barrier between those two was calculated.", "eV": {"r²SCAN+rVV10": 1.39, "HSE06-D3(BJ)": 1.53, "rev-vdW-DF2": 1.41, "RPBE": 1.63}, "agreement": "The slab's 3 methods with dispersion span 0.14 eV, or 10% of r²SCAN+rVV10's value.", "zero_point_term_to_add_eV": {"r²SCAN+rVV10": 0.05}}, {"quantity": "saddle's energy from the gas", "definition": "The energy of saddle 2 less that of the reactants apart. It's negative where the saddle lies below the gas's level.", "eV": {"r²SCAN+rVV10": -0.47, "HSE06-D3(BJ)": -0.21, "rev-vdW-DF2": -0.38, "RPBE": 0.66}, "agreement": "The slab's 3 methods with dispersion agree on the sign, and span 0.26 eV, or 55% of r²SCAN+rVV10's value. RPBE, without dispersion, has the opposite sign to r²SCAN+rVV10.", "zero_point_term_to_add_eV": {"r²SCAN+rVV10": 0.27}}, {"quantity": "reverse barrier", "definition": "The energy of saddle 2 less that of the path's end. It's the largest such rise on the way back from the path's end.", "eV": {"r²SCAN+rVV10": 0.99, "HSE06-D3(BJ)": 1.09, "rev-vdW-DF2": 0.92, "RPBE": 1.34}, "agreement": "The slab's 3 methods with dispersion span 0.17 eV, or 17% of r²SCAN+rVV10's value.", "zero_point_term_to_add_eV": {"r²SCAN+rVV10": 0.1}}, {"quantity": "adsorption energy", "definition": "The energy of the adsorbed complex less that of the reactants apart. It's negative where the gas binds, and includes a proton's move to a base. Only places near the reacting sites were searched.", "eV": {"r²SCAN+rVV10": -1.86, "HSE06-D3(BJ)": -1.74, "rev-vdW-DF2": -1.79, "RPBE": -0.97}, "agreement": "The slab's 3 methods with dispersion agree on the sign, and span 0.12 eV, or 6% of r²SCAN+rVV10's value. RPBE, without dispersion, has the same sign as r²SCAN+rVV10.", "zero_point_term_to_add_eV": {"r²SCAN+rVV10": 0.22}}, {"quantity": "reaction energy", "definition": "The energy of the products apart less that of the reactants apart. It's negative where the step releases energy. The surface after was relaxed from this path's end, and may not be in its lowest form.", "eV": {"r²SCAN+rVV10": -0.92, "HSE06-D3(BJ)": -0.77, "rev-vdW-DF2": -0.81, "RPBE": -0.58}, "agreement": "The slab's 3 methods with dispersion agree on the sign, and span 0.15 eV, or 16% of r²SCAN+rVV10's value. RPBE, without dispersion, has the same sign as r²SCAN+rVV10.", "zero_point_term_to_add_eV": {"r²SCAN+rVV10": 0.09}}, {"quantity": "reaction energy before anything leaves", "definition": "The energy of the path's end less that of the reactants apart.", "eV": {"r²SCAN+rVV10": -1.46, "HSE06-D3(BJ)": -1.3, "rev-vdW-DF2": -1.31, "RPBE": -0.68}, "agreement": "The slab's 3 methods with dispersion agree on the sign, and span 0.16 eV, or 11% of r²SCAN+rVV10's value. RPBE, without dispersion, has the same sign as r²SCAN+rVV10.", "zero_point_term_to_add_eV": {"r²SCAN+rVV10": 0.17}}, {"quantity": "desorption energy of what leaves", "definition": "The energy of the products apart less that of the path's end. It includes the surface's relaxation afterwards, and no barrier to it was searched for.", "eV": {"r²SCAN+rVV10": 0.54, "HSE06-D3(BJ)": 0.53, "rev-vdW-DF2": 0.5, "RPBE": 0.09}, "agreement": "The slab's 3 methods with dispersion agree on the sign, and span 0.04 eV, or 7% of r²SCAN+rVV10's value. RPBE, without dispersion, has the same sign as r²SCAN+rVV10.", "zero_point_term_to_add_eV": {"r²SCAN+rVV10": -0.07}}], "rate_constants": {"about": "log₁₀ of rates in s⁻¹ over one saddle at one site, by harmonic transition-state theory. Each takes its method's energies, and r²SCAN+rVV10's quantum vibrations of the atoms that the zero-point terms cover, with those under 50 cm⁻¹ raised to that. The spread is that of the methods with dispersion. It isn't the whole error, since tunnelling, other paths, anharmonic motion and the other atoms' entropy are left out. None is given where a barrier is too low for the theory, or from a molecule that the method binds by under 3kT. They haven't been checked against measurements, and aren't rates of growth or etching.", "tables": [{"of": "From the adsorbed complex over saddle 2.", "rates": [{"celsius": 25, "log10_per_second": {"r²SCAN+rVV10": -11.7, "HSE06-D3(BJ)": -14.1, "rev-vdW-DF2": -12.1, "RPBE": -15.9}, "spread_in_decades": 2.4}, {"celsius": 250, "log10_per_second": {"r²SCAN+rVV10": -1.3, "HSE06-D3(BJ)": -2.6, "rev-vdW-DF2": -1.5, "RPBE": -3.6}, "spread_in_decades": 1.3}, {"celsius": 600, "log10_per_second": {"r²SCAN+rVV10": 4.3, "HSE06-D3(BJ)": 3.5, "rev-vdW-DF2": 4.1, "RPBE": 2.8}, "spread_in_decades": 0.8}]}, {"of": "Backwards from the path's end over saddle 2. The molecule can desorb instead, so this doesn't rank gases by how readily they react.", "rates": [{"celsius": 25, "log10_per_second": {"r²SCAN+rVV10": -6.9, "HSE06-D3(BJ)": -8.7, "rev-vdW-DF2": -5.9, "RPBE": null}, "spread_in_decades": 2.8}, {"celsius": 250, "log10_per_second": {"r²SCAN+rVV10": 0.7, "HSE06-D3(BJ)": -0.3, "rev-vdW-DF2": 1.3, "RPBE": null}, "spread_in_decades": 1.6}, {"celsius": 600, "log10_per_second": {"r²SCAN+rVV10": 4.7, "HSE06-D3(BJ)": 4.1, "rev-vdW-DF2": 5.1, "RPBE": null}, "spread_in_decades": 1.0}]}]}, "notes": ["In the adsorbed complex a proton is already shared or has passed to a base, and no other bond has changed. That is the lowest state found before the highest saddle.", "Where two minima follow each other on the path, the saddle between them wasn't located. They can differ in conformation or in bonding.", "A separate search over sites and conformers found no product of this equation alone that lies more than 0.05 eV below this path's."], "states": {"about": "All of these are r²SCAN+rVV10's, unless a key names another method. An atom's number is its place in the cell, and a bonded neighbour is any atom within about 1.3 times the sum of the covalent radii, which at a saddle can be a mere contact. Energies count from the surface before the step, with any arriving gas far away. An imaginary wavenumber is from DFT's curvature along a direction that the optimiser's model gave, so its size is roughly a lower limit. Stiff vibrations are the harmonic ones above 1300 cm⁻¹, of the atoms around the reacting bonds alone. A slab's gap and edges are those of the whole thin slab at its k-points, surface states and underside included, so they aren't the material's own. Where a molecule has no bound empty level, its LUMO is a state of its box. The dipole is the whole cell's, and is positive where its positive end is on top. Bader's charges are from VASP's smooth valence density, in basins that critic2 found, and in tests lay up to 0.23 e from those of our DFT code (about 6% of Si's, and 10% of H's). ", "in_order": [{"state": "the surface before the step", "is": "a minimum", "lengths_Å": {"Si82–O69": 1.66}, "stiff_vibrations_per_cm": [3525, 3576, 3582], "bonded_neighbours_Å": {"O69": "Si64 1.61, Si82 1.66", "Si82": "O111 1.62, O69 1.66, N85 1.70, N81 1.73"}, "bader_charges_e": {"O69": -1.64, "Si82": 3.17}, "gap_eV": {"r²SCAN+rVV10": 4.44, "HSE06-D3(BJ)": 5.19}, "band_edges_from_the_vacuum_eV": {"r²SCAN+rVV10": {"highest_filled": -5.58, "lowest_empty": -1.15}, "HSE06-D3(BJ)": {"highest_filled": -6.25, "lowest_empty": -1.06}}, "dipole_e_Å": -0.11, "angles_deg": {"Si82–O69–Si64": 122}}, {"state": "the first arriving gas", "is": "a molecule of HF", "lengths_Å": {"F116–H117": 0.92}, "stiff_vibrations_per_cm": [4055], "bonded_neighbours_Å": {"F116": "H117 0.92", "H117": "F116 0.92"}, "bader_charges_e": {"F116": -0.77, "H117": 0.77}, "homo_lumo_gap_eV": {"r²SCAN+rVV10": 9.72, "HSE06-D3(BJ)": 10.73}}, {"state": "the second arriving gas", "is": "a molecule of NH₃", "lengths_Å": {"N118–H119": 1.01}, "stiff_vibrations_per_cm": [1663, 1665, 3449, 3570, 3574], "bonded_neighbours_Å": {"N118": "H120 1.01, H119 1.01, H121 1.01", "H119": "N118 1.01"}, "bader_charges_e": {"N118": -1.23, "H119": 0.41}, "homo_lumo_gap_eV": {"r²SCAN+rVV10": 6.21, "HSE06-D3(BJ)": 6.75}}, {"state": "the adsorbed complex", "is": "a minimum off the path, the lowest that was found before the step's heavy atoms react, which may lie at another site", "energy_eV": -1.86, "lengths_Å": {"N118–H117": 1.1, "F116–H117": 1.42, "N118–H119": 1.03, "F116–H110": 1.55, "F116–H105": 1.73}, "bonded_neighbours_Å": {"H105": "O104 0.98", "H110": "O109 1.00", "F116": "none", "H117": "N118 1.10", "N118": "H121 1.01, H119 1.03, H120 1.04, H117 1.10", "H119": "N118 1.03"}, "bader_charges_e": {"H105": 0.71, "H110": 0.71, "F116": -0.8, "H117": 0.61, "N118": -1.34, "H119": 0.54, "sum over the atoms from the gas": 0.03}, "gap_eV": {"r²SCAN+rVV10": 4.39, "HSE06-D3(BJ)": 4.99}, "dipole_e_Å": 0.17}, {"state": "the path's start", "is": "a minimum", "energy_eV": -1.26, "lengths_Å": {"Si82–F116": 3.61, "N118–H117": 1.49, "O69–H119": 6.14, "F116–H117": 1.02, "N118–H119": 1.01, "Si82–O69": 1.66}}, {"state": "saddle 1", "is": "a saddle", "energy_eV": -0.86, "lengths_Å": {"Si82–F116": 2.04, "N118–H117": 1.13, "O69–H119": 5.8, "F116–H117": 1.34, "N118–H119": 1.01, "Si82–O69": 1.76}, "angles_deg": {"H117–F116–Si82": 108, "O69–Si82–F116": 179, "F116–H117–N118": 164, "H119–N118–H117": 114, "N118–H119–O69": 24, "Si82–O69–H119": 29}, "bonded_neighbours_Å": {"O69": "Si64 1.60, Si82 1.76", "Si82": "O111 1.66, O69 1.76, N85 1.73, N81 1.73, F116 2.04", "F116": "Si82 2.04", "H117": "N118 1.13", "N118": "H119 1.01, H121 1.03, H120 1.03, H117 1.13", "H119": "N118 1.01"}, "bader_charges_e": {"O69": -1.62, "Si82": 3.17, "F116": -0.83, "H117": 0.62, "N118": -1.36, "H119": 0.48}, "gap_eV": {"r²SCAN+rVV10": 4.05, "HSE06-D3(BJ)": 4.57}, "dipole_e_Å": 0.49}, {"state": "intermediate 1", "is": "a minimum", "energy_eV": -0.88, "lengths_Å": {"Si82–F116": 1.83, "N118–H117": 1.04, "O69–H119": 5.63, "F116–H117": 1.7, "N118–H119": 1.01, "Si82–O69": 1.81}}, {"state": "intermediate 2", "is": "a minimum", "energy_eV": -0.48, "lengths_Å": {"Si82–F116": 1.69, "N118–H117": 1.02, "O69–H119": 2.66, "F116–H117": 3.46, "N118–H119": 1.03, "Si82–O69": 1.98}}, {"state": "saddle 2", "is": "a saddle", "energy_eV": -0.47, "lengths_Å": {"Si82–F116": 1.67, "N118–H117": 1.02, "O69–H119": 2.31, "F116–H117": 3.37, "N118–H119": 1.03, "Si82–O69": 2.16}, "angles_deg": {"H117–F116–Si82": 63, "O69–Si82–F116": 172, "F116–H117–N118": 131, "H119–N118–H117": 107, "N118–H119–O69": 154, "Si82–O69–H119": 80}, "bonded_neighbours_Å": {"O69": "Si64 1.58, Si82 2.16", "Si82": "O111 1.65, O69 2.16, F116 1.67, N81 1.72, N85 1.75", "F116": "Si82 1.67", "H117": "N118 1.02", "N118": "H117 1.02, H120 1.03, H119 1.03, H121 1.05", "H119": "N118 1.03"}, "bader_charges_e": {"O69": -1.58, "Si82": 3.17, "F116": -0.87, "H117": 0.51, "N118": -1.31, "H119": 0.55}, "gap_eV": {"r²SCAN+rVV10": 4.13, "HSE06-D3(BJ)": 4.82}, "dipole_e_Å": 0.02}, {"state": "the path's end", "is": "a minimum", "energy_eV": -1.46, "lengths_Å": {"Si82–F116": 1.59, "N118–H117": 1.02, "O69–H119": 0.99, "F116–H117": 4.32, "N118–H119": 3.44, "Si82–O69": 3.34}, "bonded_neighbours_Å": {"O69": "H119 0.99, Si64 1.59", "Si82": "F116 1.59, O111 1.63, N81 1.69, N85 1.72", "F116": "Si82 1.59", "H117": "N118 1.02", "N118": "H117 1.02, H121 1.02, H120 1.02", "H119": "O69 0.99"}, "bader_charges_e": {"O69": -1.51, "Si82": 3.18, "F116": -0.85, "H117": 0.43, "N118": -1.29, "H119": 0.66}, "gap_eV": {"r²SCAN+rVV10": 4.39, "HSE06-D3(BJ)": 5.16}, "dipole_e_Å": -0.15}, {"state": "the surface after the step", "is": "a minimum", "lengths_Å": {"Si82–F116": 1.59, "O69–H119": 0.99, "Si82–O69": 3.31}, "stiff_vibrations_per_cm": [3177, 3473, 3512, 3542], "bonded_neighbours_Å": {"O69": "H119 0.99, Si64 1.60", "Si82": "F116 1.59, O111 1.62, N81 1.69, N85 1.73", "F116": "Si82 1.59", "H119": "O69 0.99"}, "bader_charges_e": {"O69": -1.54, "Si82": 3.18, "F116": -0.85, "H119": 0.69}, "gap_eV": {"r²SCAN+rVV10": 4.46, "HSE06-D3(BJ)": 5.26}, "band_edges_from_the_vacuum_eV": {"r²SCAN+rVV10": {"highest_filled": -5.87, "lowest_empty": -1.41}, "HSE06-D3(BJ)": {"highest_filled": -6.55, "lowest_empty": -1.29}}, "dipole_e_Å": -0.29}, {"state": "the leaving gas", "is": "a molecule of NH₃", "lengths_Å": {"N118–H117": 1.01}, "stiff_vibrations_per_cm": [1663, 1665, 3448, 3570, 3572], "bonded_neighbours_Å": {"H117": "N118 1.01", "N118": "H121 1.01, H120 1.01, H117 1.01"}, "bader_charges_e": {"H117": 0.41, "N118": -1.24}, "homo_lumo_gap_eV": {"r²SCAN+rVV10": 6.21, "HSE06-D3(BJ)": 6.75}}]}, "structures": {"about": "Positions in Å of the reacting groups and the atoms that hold them, with the vacuum along +z. The minima and saddles are r²SCAN+rVV10's. The slab is periodic in its plane, so two bonded atoms may be printed a cell apart.", "the path's start": "Si64 3.68 3.38 13.60; O69 3.19 4.84 14.10; N81 0.62 4.55 15.12; Si82 2.24 5.01 15.45; N85 2.33 6.67 15.81; O111 2.84 4.09 16.67; F116 -0.19 5.67 18.03; H117 0.07 4.71 18.21; N118 0.59 3.33 18.45; H119 0.68 3.12 19.44; H120 0.10 2.55 18.01; H121 1.52 3.36 18.03", "saddle 1": "Si64 3.62 3.41 13.61; O69 3.05 4.78 14.22; N81 0.59 4.46 15.12; Si82 2.14 4.95 15.71; N85 2.39 6.66 15.82; O111 3.03 3.93 16.67; F116 1.12 5.16 17.47; H117 1.00 3.94 18.02; N118 1.14 2.86 18.29; H119 1.16 2.69 19.29; H120 0.46 2.23 17.83; H121 2.06 2.71 17.86", "saddle 2": "Si64 3.61 3.48 13.64; O69 3.14 4.84 14.29; N81 0.51 4.50 15.16; Si82 1.90 4.98 16.05; N85 2.36 6.67 15.89; O111 2.89 3.87 16.74; F116 1.12 5.22 17.50; H117 4.45 5.68 17.46; N118 5.16 5.34 16.81; H119 4.74 5.38 15.86; H120 6.04 5.86 16.86; H121 5.37 4.33 17.04", "the path's end": "Si64 3.68 3.45 13.59; O69 3.43 5.02 13.75; N81 0.26 4.51 15.26; Si82 1.39 5.05 16.40; N85 2.21 6.39 15.70; O111 2.46 3.95 16.94; F116 0.65 5.47 17.75; H117 4.72 6.80 18.27; N118 4.72 6.25 17.41; H119 3.02 5.48 14.53; H120 5.70 6.06 17.20; H121 4.29 5.35 17.64"}, "notes_on_the_results": {"doubts": ["The path's start lies 0.59 eV above the adsorbed complex. No path up to it was converged, so a higher saddle may lie there."]}, "run_times": ["search for the lowest product with the learned potential PET-MAD and D3(BJ), 2 runs (117 to 121 atoms): 402 to 593 s each on 16 vCPUs (AMD EPYC).", "search for the step's paths with the learned potential PET-MAD and D3(BJ) (121 atoms): 6,833 s on 16 vCPUs (Intel Xeon).", "starts for a second search with the learned potential PET-MAD and D3(BJ) (121 atoms): 357 s on 8 vCPUs (AMD EPYC).", "searches for saddles and their ends with a learned potential, and not DFT (121 atoms): 285 s on one shared H100.", "single points on a second search's paths with the learned potential PET-MAD and D3(BJ) (121 atoms): 295 s on 4 vCPUs (AMD EPYC).", "r²SCAN+rVV10 relaxation in VASP, with the learned potential PET-MAD choosing the steps, 16 runs (115 to 121 atoms): 225 to 1,287 s each on 32 vCPUs (AMD EPYC, Intel Xeon).", "r²SCAN+rVV10 single point in VASP, after a rough start in RPBE, 22 runs (115 to 121 atoms): 197 to 690 s each on 32 vCPUs (AMD EPYC, Intel Xeon).", "r²SCAN+rVV10 relaxation of a molecule in VASP, with the learned potential PET-MAD choosing the steps, 4 runs (2 to 4 atoms): 80 to 112 s each on 8 vCPUs (AMD EPYC, Intel Xeon).", "r²SCAN+rVV10 single point of a molecule in VASP, after a rough start in RPBE, 4 runs (2 to 4 atoms): 91 to 102 s each on 8 vCPUs (AMD EPYC).", "r²SCAN+rVV10 search for saddles and their ends in VASP, with the learned potential PET-MAD choosing the steps (121 atoms): 7,933 s on 32 vCPUs (AMD EPYC).", "first guesses at the step's saddles with the learned potential PET-MAD and D3(BJ) (117 atoms): 489 s on 16 vCPUs (AMD EPYC).", "relaxations with a learned potential, and not DFT (117 atoms): 68 s on one shared H100.", "checks of the proposed structures with the learned potential PET-MAD and D3(BJ) (117 atoms): 30 s on 8 vCPUs (AMD EPYC).", "rev-vdW-DF2 single point of a molecule in VASP, after a rough start in RPBE, 3 runs (2 to 4 atoms): 33 to 36 s each on 8 vCPUs (AMD EPYC).", "RPBE single point of a molecule in VASP, after a rough start in RPBE, 3 runs (2 to 4 atoms): 16 to 21 s each on 8 vCPUs (AMD EPYC).", "HSE06-D3(BJ) single point of a molecule in VASP, after a rough start in RPBE, 3 runs (2 to 4 atoms): 25 to 30 s each on 8 vCPUs (AMD EPYC).", "rev-vdW-DF2 single point in VASP, after a rough start in RPBE, 6 runs (115 to 121 atoms): 131 to 222 s each on 16 vCPUs (AMD EPYC, Intel Xeon).", "RPBE single point in VASP, after a rough start in RPBE, 6 runs (115 to 121 atoms): 109 to 157 s each on 16 vCPUs (AMD EPYC, Intel Xeon).", "HSE06-D3(BJ) single point in VASP, after a rough start in RPBE, 6 runs (115 to 121 atoms): 221 to 467 s each on 32 vCPUs (AMD EPYC, Intel Xeon).", "r²SCAN+rVV10 force constants by finite differences in VASP, 6 runs (115 to 121 atoms): 3,333 to 6,044 s each on 32 vCPUs (AMD EPYC, Intel Xeon).", "r²SCAN+rVV10 force constants by finite differences in VASP, 3 runs (2 to 4 atoms): 263 to 540 s each on 8 vCPUs (AMD EPYC).", "search for adsorbed complexes with the learned potential PET-MAD and D3(BJ), 3 runs (121 atoms): 798 to 1,027 s each on 16 vCPUs (AMD EPYC)."]}